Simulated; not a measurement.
{"formula": "AcMoO4", "space_group": "I4_1/a", "property": "Bader charges", "method": {"name": "r²SCAN+U (U = 2.7 eV on Mo), with Bader's analysis of the density", "program": "our DFT code", "known_error": "In our tests on over 100 crystals, our DFT code's and VASP's mean charges of an element differed by 0.01 e in the median, and by about 0.3 e at most, in perchlorates, where our DFT code's match a calculation with all the electrons."}, "notes": ["A Bader charge is not an oxidation state: in a salt it's usually smaller, and in an alloy it also counts how the atoms share the space.", "Our own script averages the atoms' charges, and gives any maximum of the density on a bond between two like atoms of a non-metal or metalloid to those atoms.", "The values leave out spin–orbit coupling.", "The remaining notes are on the crystal's structure and ground state.", "The gap in r²SCAN+U may be too narrow, but a U on Mo or W can also open a gap in a crystal that is really a metal.", "r²SCAN+U can choose the wrong magnetic order, or give one to a crystal that really has none.", "A U can give moments to a compound with one d electron that really has none, as it does the metal SrVO₃, and VO₂, whose ions really pair."], "caution": "The crystal's structure or ground state is in some doubt; see the notes after the results.", "structure": {"origin_choice": 2, "cell": {"a": 5.531, "c": 12.051}, "sites": [["Ac", "4a", 0, 0.25, 0.125], ["Mo", "4b", 0, 0.25, 0.625], ["O", "16f", 0.1435, 0.002, 0.2994]], "relaxed_in": "r²SCAN+U (U = 2.7 eV on Mo)", "starting_structure": "a calculated one from the Alexandria database"}, "values": {"mean_charges_e": {"Ac": 2.38, "Mo": 2.52, "O": -1.23}, "mean_basin_volumes_Å3": {"Ac": 20.7, "Mo": 11.7, "O": 14.9}}, "ground_state": {"method": "r²SCAN+U", "program": "our DFT code", "energy_above_hull_meV_per_atom": 15, "magnetic_order": "antiferromagnetic", "kind_of_order_is_decided_in_this_method": false}, "notes_on_the_results": {"notes": ["The remaining notes are on the crystal's structure and ground state.", "The magnetic order is undecided, since the lowest states are too close to rank with confidence.", "The gap depends on the order: in r²SCAN+U and on the same k-points, another state, with a net moment of 1.0 μB per formula unit, has a gap that is 0.12 eV narrower."]}, "run_times": {"this_property": ["Our DFT code, r²SCAN+U single point with Bader charges (24 atoms, 128 k-points, spin-polarised): 1.7 min on 16 vCPUs (Intel Xeon)."]}}